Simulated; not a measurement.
{"formula": "Rb2SnI5", "space_group": "Cm", "property": "orbital make-up of the electronic states", "method": {"name": "r²SCAN+rVV10, with Löwdin's projections of the states", "program": "our DFT code", "known_error": "In our tests on 61 crystals, our DFT code and VASP agreed within 0.05 eV on a centre and 1 point on a share nine times in ten, but another choice of orbitals often changes a share by 10 to 60% of itself, and typically moves a centre by 0.1 eV, or by 0.3 for an early metal's d and 0.7 for a metal's p."}, "notes": ["Our DFT code projects the states on free atoms' orbitals, made orthogonal by Löwdin's method, and our own script averages over energy, so counts and shares are approximate.", "A shell's centre is the mean energy of the middle 80% of its filled states, over all its element's atoms, and its marks are the means around their 10% and 90% points. Its count includes its share of the bonds, so a formally empty shell has one too.", "Energies are from the Fermi level, and states are counted down to −17 eV. A shell may have gaps between its marks, so its centre is a mean and needn't be a level. Weight in a distant band can pull a mark far out, and the centre too.", "Densities of states are of both spins, and are converged to about 5%, except beside narrow peaks and in dips. Those at the Fermi level are averaged over about 0.1 eV, so beside a steep edge they take in its tail.", "The empty d shell of Rb isn't projected on, though those of Ca, Sr and Ba are. So the other atoms' figures take in part of that weight, and can read up to about a fifth higher than they would beside one of those three.", "The rest of the states lies in shells that aren't named, such as most elements' outer s, or in no orbital, as between the atoms. Most metals' empty p shells aren't projected on, so their neighbours' counts and shares take in part of that weight.", "These states are calculated without spin–orbit coupling, which would split I 5p, Rb 4p and Sn 5p."], "caution": "The crystal's structure or ground state is in some doubt; see the notes after the results.", "structure": {"cell": {"a": 10.38, "b": 12.604, "c": 7.226, "beta": 124.07}, "sites": [["Rb", "4b", 0, 0.2385, 0], ["Sn", "2a", 0.4157, 0, 0.4506], ["I", "2a", 0.1056, 0, 0.342], ["I", "2a", 0.3344, 0, -0.0044], ["I", "2a", 0.7202, 0, 0.8878], ["I", "4b", 0.4234, 0.2419, 0.4461]], "relaxed_in": "r²SCAN+rVV10", "starting_structure": "a calculated one from the Alexandria database"}, "values": {"filled_shells": {"Rb 4p": {"electrons_per_atom": 6.0, "centre_eV": -11.18, "lower_mark_eV": -11.2, "upper_mark_eV": -11.1}, "Sn 5s": {"electrons_per_atom": 1.7, "centre_eV": -6.56, "lower_mark_eV": -10.4, "upper_mark_eV": -0.5}, "Sn 5p": {"electrons_per_atom": 1.9, "centre_eV": null, "lower_mark_eV": null, "upper_mark_eV": -2.5}, "I 5p": {"electrons_per_atom": 5.4, "centre_eV": -2.31, "lower_mark_eV": -3.8, "upper_mark_eV": -1.5}}, "states_at_the_fermi_level_per_eV_per_atom": 0.21, "mean_states_per_eV_per_atom_in_ranges_from_the_fermi_level": {"−1.5 to 0 eV": 0.27, "−0.3 to 0 eV": 0.26, "0 to 0.3 eV": 0.26, "0 to 1.5 eV": 0.083}, "shares_at_the_fermi_level_percent": {"I 5p": 69, "Sn 5s": 26, "Sn 5p": 3, "the rest": 3}, "states_at_the_fermi_level_per_eV_per_atom_of_its_element": {"Sn 5s": 0.44, "Sn 5p": 0.045, "I 5p": 0.24}}, "ground_state": {"method": "r²SCAN+rVV10", "program": "our DFT code", "energy_above_hull_meV_per_atom": 93, "magnetic_order": "none"}, "notes_on_the_results": {"notes": ["Part of Sn 5p lies far down, among the s bands, which pull its lower mark down to −12.7 eV, and can pull its centre too, which comes out at −4.70 eV, so neither is given as a value.", "Within 1.5 eV of the Fermi level the density of states, per eV and atom and averaged over about 0.1 eV, is highest (1.67) at the lower end of that range. Within 1.5 eV of the Fermi level it is lowest (0.000) at +1.45 eV.", "The remaining notes are on the crystal's structure and ground state.", "The crystal's relaxation moved far from the starting structure.", "In our runs, under 1% of the halogen-rich crystals that began from a measured structure were metals without moments. So the real crystal may distort, split its valences or take moments, and have a gap, though HSE06 seldom opened one in such a metal's own structure."]}, "run_times": {"this_property": ["Our DFT code, r²SCAN+rVV10 single point with density of states (8 atoms, 150 k-points, 1,100-point k-mesh for the density of states): 3.2 min on 16 vCPUs (Intel Xeon)."]}}